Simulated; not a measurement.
{"material": "amorphous B₄₉C₂₄H₁₇N₁₀ at 2.634 g/cm³", "family": "covalent amorphous films", "design": {"base": "B", "second": "H", "second_percent": 17, "third": "C", "third_percent": 24, "fourth": "N", "fourth_percent": 10, "packing": 98}, "nominal_atomic_percent": {"B": 49.0, "C": 24.0, "H": 17.0, "N": 10.0}, "method": "One cell of this glass, which learned potentials quenched from the melt and DFT then relaxed. One cell's values scatter about the glass's. Springs hindered gas molecules from forming while it was hot, and where there is Si they also hinder any O from bonding to C or H. The density is an input. So fast a quench leaves far more dangling bonds than a real film has, and the composition may really crystallise or unmix. VASP then calculated the cells in r²SCAN+rVV10 at one k-point, without spin. A cell counts as relaxed if no force is over 0.15 eV/Å. A learned potential proposes how the ions follow a strain or a field, and directions in which it slides are pinned. That can leave one cell's modulus a fifth too high. The moduli are Voigt's averages, an upper bound. Neighbours are counted within 0.4 Å of the sum of their covalent radii but not across four-membered rings, and their means are over the atoms other than hydrogen. The mean bond length averages each kind of bond's median, and leaves out bonds to hydrogen. The formation energy is from the elements' crystals and molecules, whose runs had their own cutoff and k-meshes, with no correction. The electrons' responses are plain r²SCAN's. The spectrum is of independent electrons on a finer mesh, with the empty bands raised by HSE06's shift. The index is at 633 nm, from ε∞ in a finite field, with that spectrum's dispersion. A defect's absorption can pull a cell's index below √ε∞.", "check_against_measurements": {"summary": "Against measurements on deposited films, at their measured densities, this method's mean error, and its root-mean-square error in a change, were: Young's modulus 15% high and 31% (9 cases, and 4 with no value); index 31% high and 76% (10 cases, and 7 with no value); dielectric constant κ 4% low and 23% (13 cases, and 1 with no value). Over amorphous materials of all sorts, they were 1% high and 2% for 50 bond lengths, and 1% high and 13% for 53 coordination numbers. The index did no better than predicting no change. No formation energy or thermal conductivity was compared.", "properties": {"Young's modulus": {"bar": "missed, with an error in a change of 31%, against a bar of 22% and 143% for predicting no change", "least_change_taken_as_resolved": "37%"}, "dielectric constant κ": {"bar": "missed, with an error in a change of 23%, against a bar of 15% and 40% for predicting no change", "least_change_taken_as_resolved": "27%"}, "mean bond length": {"bar": "missed, with an error in a change of 2.7% among films, against a bar of 2% and 22% for predicting no change", "least_change_taken_as_resolved": "4%"}, "mean coordination number": {"bar": "missed, with an error in a change of 13% (15% among films), against a bar of 10% and 69% for predicting no change", "least_change_taken_as_resolved": "17%"}}, "failed": {"refractive index": "an error in a change of 76%, against a bar of 3.5% and 18% for predicting no change"}}, "atoms_in_the_cell": {"B": 56, "C": 27, "H": 19, "N": 11}, "density_g_per_cm3": 2.634, "youngs_modulus_gpa": 386.99, "mean_coordination": 4.543, "mean_bond_length_angstrom": 1.641, "formation_energy_ev_per_atom": 0.129, "pressure_gpa": 18.983, "bulk_modulus_gpa": 258.745, "shear_modulus_gpa": 154.706, "hse06_gap_between_levels_at_gamma_ev": 1.066, "failures": ["It gave no response to a field. Its ε∞ was very uneven or far too large, as a level in the gap can make it, and is left out."], "structure_from_the_learned_potential": {"cubic_cell_side_angstrom": 8.859, "positions_angstrom": {"B": [[0.786, 4.999, 6.885], [5.543, 6.169, 5.51], [7.727, 2.57, 7.814], [8.423, 1.143, 6.963], [7.754, 8.679, 7.986], [7.44, 4.608, 1.498], [5.635, 5.837, 7.47], [5.002, 7.257, 3.304], [5.202, 6.406, 0.974], [5.072, 0.046, 8.518], [4.355, 2.208, 3.829], [1.776, 8.852, 2.856], [8.853, 3.552, 1.636], [6.744, 3.863, 8.13], [0.517, 2.208, 8.073], [1.306, 2.456, 1.393], [8.25, 4.523, 6.067], [0.075, 4.882, 0.333], [3.356, 7.293, 1.223], [4.256, 4.443, 4.514], [4.637, 4.311, 0.489], [2.393, 2.644, 3.131], [8.184, 5.833, 3.671], [7.582, 6.129, 0.654], [4.188, 2.615, 8.66], [0.199, 8.427, 6.791], [6.771, 0.892, 5.614], [4.187, 4.265, 7.668], [3.353, 6.954, 3.743], [7.822, 2.151, 1.658], [1.241, 6.436, 2.206], [5.779, 3.797, 5.726], [6.57, 2.337, 0.257], [8.083, 1.25, 0.038], [1.802, 6.891, 5.593], [0.437, 4.031, 3.317], [1.941, 4.939, 4.472], [1.267, 1.008, 7.008], [6.928, 8.82, 3.308], [5.359, 0.005, 5.205], [7.936, 6.703, 5.058], [4.164, 7.946, 6.15], [2.577, 0.413, 4.735], [8.753, 3.885, 7.768], [2.755, 6.244, 8.615], [6.35, 2.957, 1.975], [3.341, 2.446, 6.13], [6.365, 8.158, 6.455], [8.153, 7.185, 1.913], [0.324, 6.73, 0.655], [7.75, 3.438, 2.832], [2.713, 7.878, 8.064], [7.937, 4.025, 4.406], [3.976, 2.874, 1.424], [0.303, 8.024, 8.515], [2.585, 4.809, 1.334]], "C": [[3.081, 1.252, 3.513], [6.295, 6.614, 8.646], [3.802, 5.727, 0.864], [1.162, 2.481, 5.186], [7.622, 0.803, 4.319], [5.75, 6.226, 2.417], [5.334, 1.642, 8.42], [6.337, 8.047, 8.029], [7.219, 5.998, 2.323], [4.385, 8.478, 1.032], [8.586, 6.051, 6.572], [4.392, 3.009, 5.161], [7.384, 2.098, 6.349], [3.357, 5.53, 7.006], [3.262, 5.344, 3.85], [2.915, 7.816, 5.075], [2.151, 1.491, 5.802], [6.199, 3.994, 0.707], [1.094, 0.879, 1.74], [7.267, 3.34, 5.565], [2.085, 5.416, 6.16], [1.461, 5.641, 0.674], [8.46, 0.78, 1.638], [5.043, 2.371, 2.474], [0.293, 7.244, 5.819], [4.476, 6.409, 6.576], [2.568, 3.304, 1.769]], "H": [[5.494, 1.261, 5.243], [6.362, 4.873, 4.044], [7.861, 1.787, 3.948], [3.472, 0.713, 7.318], [5.237, 1.325, 2.222], [7.868, 6.257, 7.343], [1.136, 8.726, 3.881], [5.278, 5.279, 2.632], [0.789, 3.11, 5.964], [3.488, 0.752, 2.638], [8.567, 0.316, 4.529], [1.426, 2.364, 0.045], [2.356, 3.251, 7.746], [3.35, 5.004, 2.821], [5.569, 1.68, 7.358], [1.567, 0.444, 0.865], [3.702, 0.476, 1.084], [0.341, 1.909, 4.799], [5.071, 8.642, 1.843]], "N": [[5.669, 8.386, 3.818], [3.312, 2.989, 7.489], [6.652, 6.974, 5.64], [1.452, 8.576, 7.825], [3.828, 8.647, 7.522], [0.795, 5.528, 3.379], [2.371, 7.449, 2.444], [5.605, 4.96, 4.739], [5.692, 4.31, 7.165], [1.58, 3.364, 4.116], [7.696, 8.521, 2.095]]}}, "structure_relaxed_by_dft": {"cubic_cell_side_angstrom": 8.859, "positions_angstrom": {"B": [[0.721, 5.046, 6.888], [5.481, 6.112, 5.469], [7.664, 2.516, 7.849], [8.387, 1.111, 6.945], [7.714, 8.716, 8.02], [7.516, 4.602, 1.475], [5.648, 5.859, 7.441], [5.016, 7.212, 3.336], [5.227, 6.378, 0.959], [4.992, 0.085, 8.515], [4.35, 2.164, 3.897], [1.893, 0.018, 2.921], [0.091, 3.565, 1.583], [6.723, 3.853, 8.111], [0.491, 2.225, 8.024], [1.3, 2.449, 1.212], [8.284, 4.433, 6.0], [0.052, 4.927, 0.268], [3.384, 7.257, 1.28], [4.232, 4.383, 4.516], [4.7, 4.314, 0.579], [2.278, 2.218, 2.788], [8.273, 6.136, 3.535], [7.572, 6.166, 0.658], [3.976, 2.757, 8.785], [0.113, 8.409, 6.831], [6.716, 0.907, 5.598], [4.179, 4.272, 7.696], [3.359, 6.897, 3.777], [7.858, 2.134, 1.651], [1.221, 6.467, 2.225], [5.755, 3.761, 5.703], [6.511, 2.313, 0.331], [8.062, 1.254, 0.076], [1.756, 7.003, 5.716], [0.559, 3.967, 3.298], [1.904, 5.477, 4.566], [1.213, 0.991, 6.953], [6.902, 0.027, 3.273], [5.342, 0.007, 5.141], [7.874, 6.701, 5.03], [4.18, 7.928, 6.165], [2.524, 0.359, 4.677], [8.758, 3.843, 7.715], [2.763, 6.261, 8.623], [6.409, 3.039, 2.049], [3.287, 2.419, 6.144], [6.168, 8.127, 6.411], [8.205, 7.206, 1.95], [0.33, 6.732, 0.648], [7.852, 3.419, 2.77], [2.685, 7.911, 8.076], [8.12, 3.628, 4.423], [4.129, 3.173, 1.662], [0.272, 8.042, 8.539], [2.612, 4.785, 1.174]], "C": [[3.196, 1.093, 3.422], [6.285, 6.631, 8.634], [3.794, 5.743, 0.894], [1.447, 2.611, 5.142], [7.622, 0.778, 4.349], [5.765, 6.216, 2.412], [5.168, 1.704, 8.588], [6.289, 8.1, 8.008], [7.241, 5.986, 2.329], [4.354, 8.472, 1.032], [8.47, 5.99, 6.456], [4.325, 2.993, 5.198], [7.314, 2.064, 6.397], [3.34, 5.592, 7.131], [3.194, 5.25, 3.882], [2.926, 7.807, 5.105], [2.166, 1.414, 5.762], [6.268, 4.004, 0.688], [1.137, 0.878, 1.793], [7.24, 3.306, 5.571], [2.046, 5.592, 6.297], [1.44, 5.625, 0.688], [8.508, 0.777, 1.692], [5.11, 2.454, 2.607], [0.223, 7.272, 5.82], [4.466, 6.405, 6.58], [2.667, 3.146, 1.366]], "H": [[5.381, 1.256, 5.204], [6.322, 4.891, 3.989], [8.322, 1.553, 4.092], [3.405, 0.699, 7.223], [5.112, 1.477, 2.114], [7.735, 6.208, 7.206], [1.199, 8.833, 3.958], [5.292, 5.261, 2.627], [1.657, 3.532, 5.69], [3.822, 0.514, 2.774], [8.268, 8.791, 4.623], [1.461, 2.093, 8.781], [2.277, 3.376, 7.658], [3.007, 4.856, 2.889], [5.333, 1.892, 7.509], [1.662, 0.431, 0.945], [3.635, 0.431, 1.142], [0.412, 2.399, 5.389], [5.095, 8.639, 1.802]], "N": [[5.647, 8.412, 3.745], [3.237, 3.046, 7.501], [6.56, 6.962, 5.587], [1.432, 8.614, 7.885], [3.791, 8.663, 7.497], [0.802, 5.551, 3.438], [2.383, 7.426, 2.483], [5.599, 4.903, 4.697], [5.664, 4.305, 7.157], [1.539, 2.948, 3.742], [7.717, 8.554, 2.103]]}}, "run_times": ["melt and quenches on learned NEPs in LAMMPS, and an anneal on PET-MAD-S 1.6, 6 runs (111 to 116 atoms): 4,031 to 7,888 s each on 4 vCPUs (AMD EPYC, Intel Xeon).", "r²SCAN+rVV10 relaxation in VASP, 6 runs (111 to 116 atoms): 332 to 1,106 s each on 16 vCPUs (AMD EPYC, Intel Xeon).", "r²SCAN response to a field in VASP, 4 runs (111 to 116 atoms): 295 to 857 s each on 16 vCPUs (AMD EPYC, Intel Xeon).", "r²SCAN+rVV10 force constants in VASP, 4 runs (111 to 116 atoms): 283 to 882 s each on 16 vCPUs (AMD EPYC, Intel Xeon).", "r²SCAN+rVV10 elastic constants in VASP, 6 runs (111 to 116 atoms): 380 to 1,165 s each on 16 vCPUs (AMD EPYC, Intel Xeon).", "HSE06 levels in VASP, 4 runs (111 to 116 atoms): 51 to 93 s each on 16 vCPUs (AMD EPYC, Intel Xeon).", "r²SCAN optical spectrum in VASP, 4 runs (111 to 116 atoms): 205 to 366 s each on 16 vCPUs (AMD EPYC, Intel Xeon)."]}